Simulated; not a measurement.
{"formula": "CaMn4Al8", "space_group": "I4/mmm", "property": "altermagnetism and spin splitting", "method": {"name": "r²SCAN", "program": "dft", "known_error": "Its classing of a given order agreed with a second analysis for all 137 antiferromagnets in our tests, so it is as sure as the calculated order and structure."}, "notes": ["In the calculated order, spins are opposed in half of the Mn–Mn pairs at 2.60 Å. The real crystal's pattern can be another.", "The remaining notes are on the crystal's structure and ground state.", "r²SCAN can give a metal moments that are too large, or that the real one lacks, and can choose the wrong order."], "caution": "The crystal's structure or ground state is in some doubt; see the notes after the results.", "structure": {"cell": {"a": 8.929, "c": 5.205}, "sites": [["Ca", "2a", 0, 0, 0], ["Mn", "8f", 0.25, 0.25, 0.25], ["Al", "8i", 0.3432, 0, 0], ["Al", "8j", 0.2719, 0.5, 0]], "relaxed_in": "r²SCAN", "starting_structure": "a calculated one from the Materials Project"}, "values": {"is_altermagnet": false, "largest_spin_moment_within_a_sphere_μB": 3.09, "best_other_order_less_best_altermagnet_meV_per_magnetic_atom": -53}, "ground_state": {"method": "r²SCAN", "program": "dft", "energy_above_hull_meV_per_atom": 16, "magnetic_order": "antiferromagnetic"}, "notes_on_the_results": {"notes": ["It isn't an altermagnet, since a translation takes one spin's atoms to the other's, which makes the two spins' bands the same at every k-point. Of the orders that were searched, the best altermagnet lies 53 meV per Mn higher. That compares the best order of each sort on the structure and k-points of the search's rougher runs, and so leaves out what each gains by relaxing.", "The remaining notes are on the crystal's structure and ground state.", "A non-collinear magnetic order, of which none was calculated, is likely to be lower.", "In its magnetic order, a distortion strains the crystal by up to 0.3% and shifts atoms by up to 0.05 Å, which is averaged out in the structure that is given."]}}